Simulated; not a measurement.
{"series": "Al(CH3CH(CH2)CH3)2(dmap)* (CH3CH(CH2)CH3 is isobutyl, C4H9) (dmap is 1-dimethylamino-2-propoxide, C5H12NO), on the clean faces of conductors", "what_changes": "the face", "about": "These values are gathered from the members' own records, and the series may have further members that aren't given here. A pair of members is compared in the methods that have both. The methods disagree on it if two put it in opposite orders, each by more than any stated margin, and it's otherwise too close to tell if one is within that margin. Signs are counted likewise. A percentage is null where the mean size is within the margin. Agreement between methods doesn't show that they're right.", "quantities": [{"quantity": "the energy of Al(CH3CH(CH2)CH3)2(dmap)(g) → Al(CH3CH(CH2)CH3)2(dmap)*, in eV", "methods_and_checks": ["Plane-wave PAW DFT. rev-vdW-DF2 made the structures and vibrations, from starts that learned potentials proposed, and r²SCAN+rVV10, optB88-vdW and RPBE are single points on those structures. optB88-vdW is close kin to rev-vdW-DF2, so their agreement shows little, and RPBE has no dispersion, so it binds large fragments too weakly. A star marks what is adsorbed. Each fragment is alone in its cell on a clean face, where a film that grows is crowded and rough. Energies are electronic, with no zero-point energy unless they say so. Against 9 binding energies of H, O and small molecules on Ru, Rh and Ir, derived from measurements, the mean absolute error was 0.33 eV (29% of the mean size) in rev-vdW-DF2, 0.49 (43%) in r²SCAN+rVV10, 0.33 (29%) in optB88-vdW and 0.29 (25%) in RPBE. In rev-vdW-DF2, all of them were too strong. RPBE's error is mostly that of NH₃ and two alkanes, which it binds too weakly or not at all. In rev-vdW-DF2, 7 differences between them of over 0.2 eV (0.61 on average) were 25% off, and 100% had the right sign. So rev-vdW-DF2 missed our pass mark (0.2 eV and 25%, with differences under 50% off and 85% right in sign). Trends between faces are barely tested. No measured case had a halogen, a precursor or a large ligand, or was on Mo or a compound. In all 26 whole reactions that were checked against tabulated enthalpies (of metal halides, carbonyls and RuO₄), all four methods put the way from the gaseous precursor to the film too far uphill, by a mean 1.6 to 1.9 eV a molecule (47% to 57% of the mean size). Their spread doesn't show this error, and how it's shared among the steps is unknown."], "members": [{"member": "NiAl(100)", "rev-vdW-DF2": -2.61, "r²SCAN+rVV10": -2.76, "optB88-vdW": -2.82, "RPBE": -0.34}, {"member": "NiAl(110)", "rev-vdW-DF2": -1.83, "r²SCAN+rVV10": -1.96, "optB88-vdW": -2.03, "RPBE": 0.35}, {"member": "Ni₂Al₃(10-11)", "rev-vdW-DF2": -2.47, "r²SCAN+rVV10": -2.53, "optB88-vdW": -2.65, "RPBE": -0.39}, {"member": "η₂-CuAl(001)", "rev-vdW-DF2": -2.29, "r²SCAN+rVV10": -2.52, "optB88-vdW": -2.5, "RPBE": -0.11}, {"member": "θ-CuAl₂(001)", "rev-vdW-DF2": -1.75, "r²SCAN+rVV10": -1.74, "optB88-vdW": -1.97, "RPBE": 0.23}, {"member": "θ-CuAl₂(101)", "rev-vdW-DF2": -1.69, "r²SCAN+rVV10": -1.9, "optB88-vdW": -1.91, "RPBE": 0.07}], "agreement": {"margin": 0.05, "all methods but RPBE": {"on_each_member's_sign": {"agree": 6, "disagree": 0}, "on_each_pair's_order": {"agree": 13, "disagree": 1, "too_close_to_tell": 1}}, "all methods": {"on_each_member's_sign": {"agree": 3, "disagree": 3}, "on_each_pair's_order": {"agree": 10, "disagree": 3, "too_close_to_tell": 2}}, "r²SCAN+rVV10 against rev-vdW-DF2": {"on_each_member's_sign": {"agree": 6, "disagree": 0}, "on_each_pair's_order": {"agree": 13, "disagree": 1, "too_close_to_tell": 1}, "mean_difference": -0.128, "mean_absolute_difference_as_percent_of_the_mean_size": 6.2, "mean_absolute_difference_in_changes_between_members_as_percent_of_their_mean_size": 23.1}, "optB88-vdW against rev-vdW-DF2": {"on_each_member's_sign": {"agree": 6, "disagree": 0}, "on_each_pair's_order": {"agree": 15, "disagree": 0}, "mean_difference": -0.207, "mean_absolute_difference_as_percent_of_the_mean_size": 9.8, "mean_absolute_difference_in_changes_between_members_as_percent_of_their_mean_size": 3.6}, "RPBE against rev-vdW-DF2": {"on_each_member's_sign": {"agree": 3, "disagree": 3}, "on_each_pair's_order": {"agree": 11, "disagree": 3, "too_close_to_tell": 1}, "mean_difference": 2.08, "mean_absolute_difference_as_percent_of_the_mean_size": 98.5, "mean_absolute_difference_in_changes_between_members_as_percent_of_their_mean_size": 45.0}}}]}